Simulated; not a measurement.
{"formula": "C4H2Cl2N2S", "space_group": "P2_1/c", "property": "Bader charges", "method": {"name": "r²SCAN+rVV10, with Bader's analysis of the density", "program": "our DFT code", "known_error": "In our tests on over 100 crystals, our DFT code's and VASP's mean charges of an element differed by 0.01 e in the median, and by about 0.3 e at most, in perchlorates, where our DFT code's match a calculation with all the electrons."}, "notes": ["Sites are numbered by element in the order of the structure's list, and are given only where an element's atoms differ by 0.05 e or more.", "A Bader charge is not an oxidation state: in a salt it's usually smaller, and in an alloy it also counts how the atoms share the space.", "Our own script averages the atoms' charges, and gives any maximum of the density on a bond between two like atoms of a non-metal or metalloid to those atoms.", "The remaining notes are on the crystal's structure and ground state.", "In a crystal of molecules, the gap in r²SCAN+rVV10 was typically 35 to 45% narrower than by G₀W₀ in our tests."], "structure": {"cell": {"a": 3.752, "b": 17.541, "c": 9.522, "beta": 98.4}, "sites": [["C", "4e", 0.0397, 0.0587, 0.2798], ["C", "4e", 0.0585, 0.1965, 0.3261], ["C", "4e", 0.092, 0.6346, 0.2686], ["C", "4e", 0.325, 0.6462, 0.3882], ["H", "4e", 0.4169, 0.7026, 0.4218], ["H", "4e", 0.4245, 0.5985, 0.4544], ["N", "4e", 0.2531, 0.042, 0.3923], ["N", "4e", 0.2719, 0.1904, 0.4428], ["S", "4e", 0.4182, 0.1074, 0.5071], ["Cl", "4e", 0.065, 0.7111, 0.726], ["Cl", "4e", 0.1094, 0.0182, 0.8284]], "relaxed_in": "r²SCAN+rVV10", "starting_structure": "a measured one from the Crystallography Open Database"}, "values": {"mean_charges_e": {"C": 0.42, "H": 0.1, "N": -1.4, "S": 1.28, "Cl": -0.2}, "charges_of_unlike_sites_e": {"C1": 0.87, "C2": 0.87, "C3": -0.02, "C4": -0.02}, "mean_basin_volumes_Å3": {"C": 9.0, "H": 5.9, "N": 14.8, "S": 19.7, "Cl": 28.8}}, "ground_state": {"method": "r²SCAN+rVV10", "program": "our DFT code", "energy_above_hull_meV_per_atom": 357, "magnetic_order": "none"}, "run_times": {"this_property": ["Our DFT code, r²SCAN+rVV10 single point with Bader charges (44 atoms, 72 k-points): 21 s on 16 vCPUs (AMD EPYC)."]}}